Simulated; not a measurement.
{"formula": "ZrPt5Au2", "space_group": "Fmmm", "property": "Mössbauer parameters", "of": {"nucleus": "197Au"}, "method": {"name": "r²SCAN", "program": "dft", "known_error": "Those of linear gold(I) were 11 to 38% too small, and those of square-planar gold(III) up to 1.9 mm/s off, most of all where the measured one is near zero."}, "notes": ["Spin–orbit coupling is left out, which can move the gradients at and beside Pt and Au. In our tests it moved some heavy elements' by next to nothing, and Bi's in Bi₂Se₃ by over half."], "values": {"sites": {"Au": {"isomer_shift_mm_per_s": null, "quadrupole_splitting_mm_per_s": 0.66, "Vzz_1e21_V_per_m2": 6.19, "asymmetry": 0.24, "Vzz_axis": "along c (along its bonds to Pt and Zr)"}}}, "structure": {"cell": {"a": 5.757, "b": 7.84, "c": 11.601}, "sites": [["Zr", "4a", 0, 0, 0], ["Pt", "4b", 0, 0, 0.5], ["Pt", "16j", 0.25, 0.25, 0.1228], ["Au", "8i", 0, 0, 0.254]], "relaxed_in": "r²SCAN", "starting_structure": "a calculated one from the Alexandria database"}, "ground_state": {"method": "r²SCAN", "program": "dft", "energy_above_hull_meV_per_atom": 85, "magnetic_order": "none"}, "notes_on_the_results": {"notes": ["The parameters are for atoms at rest. Velocities are for the γ ray of 77.3 keV. The splitting has the sign of eQVzz, for the ground level's tabulated quadrupole moment Q of +547 mb (Stone, IAEA, INDC(NDS)-0833, 2021).", "At Au the isomer shift comes out as +0.55 mm/s.", "By Löwdin's projections in the DFT code, Au's d orbitals hold 9.67 electrons, and dxy + dx²−y² − (dxz + dyz)/2 − dz² is +0.04, with z along the axis of Vzz. These counts move charge from anions to cations, so they compare only between sites with like neighbours, and to about 0.03 electron. A positive imbalance makes Vzz more positive, but uneven p orbitals, which aren't counted, often outweigh it.", "The isomer shift is against a source in Pt, from the density at the nucleus by a straight line that is fitted to the measured shifts of 12 sites. It misses those by nearly a fifth of their range, so the shift isn't given as a value."]}, "run_times": {"this_property": ["r²SCAN single point with electric field gradients (8 atoms, 3,072 k-points): 2.0 min on 4 vCPUs (Intel Xeon).", "r²SCAN single point with electric field gradients on a coarser k-mesh as a check (8 atoms, 1,536 k-points): 97 s on 4 vCPUs (Intel Xeon).", "r²SCAN single point (8 atoms, 720 k-points): 31 s on 4 vCPUs (AMD EPYC).", "Together these used 17 vCPU-minutes."]}}